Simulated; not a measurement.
{"series": "Guests on Be's site in BeO (P6_3mc)", "what_changes": "the guest", "about": "These values are gathered from the members' own records, and the series may have further members that aren't given here. A pair of members is compared in the methods that have both. The methods disagree on it if two put it in opposite orders, each by more than any stated margin, and it's otherwise too close to tell if one is within that margin. Signs are counted likewise. A percentage is null where the mean size is within the margin. Agreement between methods doesn't show that they're right.", "quantities": [{"quantity": "the donor level, at which it stops being positive, in eV below the conduction-band bottom", "methods_and_checks": ["Each member is one guest atom in a supercell at one k-point, corrected for the cell's size, and usually by a larger cell in r²SCAN, which in narrow gaps has four. With VASP its structures were searched for in PBEsol and relaxed in r²SCAN, with rVV10 where that is named. The hybrids HSE06 and DD-RSH-CAM, in our DFT code, start mainly from those and from each other's, and r²SCAN's levels are set against HSE06's band edges, so the three aren't independent. Spin–orbit coupling is left out. Where an element has several sites, members may be on different ones. A value that isn't settled is left out, and the members' own records have further doubts. On 104 measured levels r²SCAN was 14% of the gap off on average, which passed our mark. It missed on 3d metals on a site and in Ge. On 105 measured levels HSE06 was 13% of the gap off on average, which passed our mark. It missed on 3d metals on a site, on interstitials and in Ge. On 98 measured levels DD-RSH-CAM was 16% of the gap off on average, which passed our mark. It missed on 3d metals on a site, on interstitials, in Ge, on single acceptors, on interstitial hydrogen and on 3d metals. The tests of the method as it's run here weren't blind: the calculation, and our rules for which values count, were refined after results on those cases had been seen, though nothing was fitted to them. In earlier blind tests against measurement, all three passed our mark on hydrogen and missed it on single donors, and r²SCAN passed it on 3d metals and missed it on single acceptors. A level in the gap is never negative, so the tally of signs says nothing here."], "members": [{"member": "Li", "note": "None is counted, though there may be one, in r²SCAN.", "HSE06": 9.33, "DD-RSH-CAM": 9.96}, {"member": "B", "note": "It is (+1/−1) in each method. It was also given starting structures that our other runs suggested, which other members may have lacked.", "r²SCAN": 2.04, "HSE06": 2.16, "DD-RSH-CAM": 2.74}, {"member": "C", "note": "It is (+2/0) in r²SCAN and HSE06.", "r²SCAN": 4.55, "HSE06": 4.59, "DD-RSH-CAM": 5.15}, {"member": "Na", "note": "None is counted, though there may be one, in r²SCAN.", "HSE06": 8.92, "DD-RSH-CAM": 9.56}, {"member": "Mg", "note": "None is counted, though there may be one, in r²SCAN. It isn't settled in HSE06 and DD-RSH-CAM."}, {"member": "Si", "note": "It is (+2/0) in each method.", "r²SCAN": 3.06, "HSE06": 3.21, "DD-RSH-CAM": 3.73}, {"member": "P", "r²SCAN": 3.84, "HSE06": 3.87, "DD-RSH-CAM": 4.39}, {"member": "K", "note": "None is counted, though there may be one, in r²SCAN. In HSE06 a state came from a start with a further trapped hole, which r²SCAN wasn't given.", "HSE06": 8.62, "DD-RSH-CAM": 8.97}, {"member": "Ca", "note": "It rests on a trapped carrier's orbital in r²SCAN.", "r²SCAN": 8.39, "HSE06": 9.36, "DD-RSH-CAM": 10.05}, {"member": "Sc", "r²SCAN": 2.58, "HSE06": 2.77, "DD-RSH-CAM": 3.42}, {"member": "Ti", "r²SCAN": 4.0, "HSE06": 4.16, "DD-RSH-CAM": 4.98}, {"member": "V", "r²SCAN": 4.16, "HSE06": 4.33, "DD-RSH-CAM": 5.17}, {"member": "Fe", "r²SCAN": 5.77, "HSE06": 6.17, "DD-RSH-CAM": 6.57}, {"member": "Co", "r²SCAN": 7.22, "HSE06": 7.61, "DD-RSH-CAM": 8.42}, {"member": "Ni", "r²SCAN": 7.11, "HSE06": 7.57, "DD-RSH-CAM": 8.59}, {"member": "Cu", "r²SCAN": 7.84, "HSE06": 8.51, "DD-RSH-CAM": 9.8}, {"member": "Zn", "note": "It rests on a trapped carrier's orbital in r²SCAN. It isn't settled in HSE06.", "r²SCAN": 8.66, "DD-RSH-CAM": 10.46}, {"member": "Ga", "note": "It is (+1/−1) in each method.", "r²SCAN": 2.49, "HSE06": 2.56, "DD-RSH-CAM": 3.07}, {"member": "Ge", "note": "It is (+2/0) in HSE06 and DD-RSH-CAM.", "r²SCAN": 4.54, "HSE06": 4.53, "DD-RSH-CAM": 4.95}, {"member": "As", "r²SCAN": 4.26, "HSE06": 4.35, "DD-RSH-CAM": 5.0}, {"member": "Sr", "note": "It rests on a trapped carrier's orbital in r²SCAN.", "r²SCAN": 8.06, "HSE06": 8.99, "DD-RSH-CAM": 9.65}, {"member": "Y", "r²SCAN": 1.78, "HSE06": 1.91, "DD-RSH-CAM": 2.51}, {"member": "Zr", "r²SCAN": 3.15, "HSE06": 3.25, "DD-RSH-CAM": 3.92}, {"member": "Nb", "r²SCAN": 3.06, "HSE06": 3.21, "DD-RSH-CAM": 3.9}, {"member": "Mo", "r²SCAN": 4.1, "HSE06": 4.29, "DD-RSH-CAM": 5.08}, {"member": "Ru", "r²SCAN": 5.56, "HSE06": 5.79, "DD-RSH-CAM": 6.69}, {"member": "Rh", "r²SCAN": 6.24, "HSE06": 6.49, "DD-RSH-CAM": 7.58}, {"member": "Ag", "r²SCAN": 7.59, "HSE06": 7.92, "DD-RSH-CAM": 9.04}, {"member": "Cd", "note": "It rests on a trapped carrier's orbital in r²SCAN.", "r²SCAN": 8.53, "HSE06": 9.27, "DD-RSH-CAM": 10.13}, {"member": "In", "r²SCAN": 3.11, "HSE06": 3.19, "DD-RSH-CAM": 3.71}, {"member": "Sb", "r²SCAN": 3.48, "HSE06": 3.67, "DD-RSH-CAM": 4.41}, {"member": "Ce", "r²SCAN": 2.23, "HSE06": 2.1, "DD-RSH-CAM": 2.66}, {"member": "Gd", "note": "Its 4f electrons are held in the core.", "r²SCAN": 1.76, "HSE06": 1.97, "DD-RSH-CAM": 2.62}, {"member": "Er", "note": "Its 4f electrons are held in the core.", "r²SCAN": 1.54, "HSE06": 1.77, "DD-RSH-CAM": 2.36}, {"member": "Hf", "r²SCAN": 2.64, "HSE06": 2.81, "DD-RSH-CAM": 3.43}, {"member": "Ta", "r²SCAN": 2.74, "HSE06": 2.86, "DD-RSH-CAM": 3.48}, {"member": "W", "r²SCAN": 3.79, "HSE06": 3.91, "DD-RSH-CAM": 4.51}, {"member": "Re", "r²SCAN": 4.2, "HSE06": 4.24, "DD-RSH-CAM": 4.95}, {"member": "Ir", "r²SCAN": 5.51, "HSE06": 5.59, "DD-RSH-CAM": 6.49}, {"member": "Pt", "r²SCAN": 6.02, "HSE06": 6.21, "DD-RSH-CAM": 7.04}, {"member": "Au", "r²SCAN": 6.87, "HSE06": 7.02, "DD-RSH-CAM": 7.94}, {"member": "Pb", "r²SCAN": 5.79, "HSE06": 5.91, "DD-RSH-CAM": 6.52}, {"member": "Bi", "r²SCAN": 3.17, "HSE06": 3.35, "DD-RSH-CAM": 4.07}], "agreement": {"margin": 0.05, "all methods": {"on_each_member's_sign": {"agree": 42, "disagree": 0}, "on_each_pair's_order": {"agree": 815, "disagree": 15, "too_close_to_tell": 28}}, "HSE06 against DD-RSH-CAM": {"on_each_member's_sign": {"agree": 41, "disagree": 0}, "on_each_pair's_order": {"agree": 784, "disagree": 11, "too_close_to_tell": 25}, "mean_difference": -0.704, "mean_absolute_difference_as_percent_of_the_mean_size": 12.2, "mean_absolute_difference_in_changes_between_members_as_percent_of_their_mean_size": 7.6}, "r²SCAN against DD-RSH-CAM": {"on_each_member's_sign": {"agree": 39, "disagree": 0}, "on_each_pair's_order": {"agree": 707, "disagree": 10, "too_close_to_tell": 24}, "mean_difference": -0.968, "mean_absolute_difference_as_percent_of_the_mean_size": 17.2, "mean_absolute_difference_in_changes_between_members_as_percent_of_their_mean_size": 14.9}}}, {"quantity": "the acceptor level, at which it turns negative, in eV above the valence-band top", "methods_and_checks": ["Each member is one guest atom in a supercell at one k-point, corrected for the cell's size, and usually by a larger cell in r²SCAN, which in narrow gaps has four. With VASP its structures were searched for in PBEsol and relaxed in r²SCAN, with rVV10 where that is named. The hybrids HSE06 and DD-RSH-CAM, in our DFT code, start mainly from those and from each other's, and r²SCAN's levels are set against HSE06's band edges, so the three aren't independent. Spin–orbit coupling is left out. Where an element has several sites, members may be on different ones. A value that isn't settled is left out, and the members' own records have further doubts. On 104 measured levels r²SCAN was 14% of the gap off on average, which passed our mark. It missed on 3d metals on a site and in Ge. On 105 measured levels HSE06 was 13% of the gap off on average, which passed our mark. It missed on 3d metals on a site, on interstitials and in Ge. On 98 measured levels DD-RSH-CAM was 16% of the gap off on average, which passed our mark. It missed on 3d metals on a site, on interstitials, in Ge, on single acceptors, on interstitial hydrogen and on 3d metals. The tests of the method as it's run here weren't blind: the calculation, and our rules for which values count, were refined after results on those cases had been seen, though nothing was fitted to them. In earlier blind tests against measurement, all three passed our mark on hydrogen and missed it on single donors, and r²SCAN passed it on 3d metals and missed it on single acceptors. A level in the gap is never negative, so the tally of signs says nothing here."], "members": [{"member": "Li", "note": "It rests on a trapped carrier's orbital in r²SCAN.", "r²SCAN": 1.85, "HSE06": 0.81, "DD-RSH-CAM": 2.35}, {"member": "B", "note": "It is (+1/−1) in each method. It was also given starting structures that our other runs suggested, which other members may have lacked.", "r²SCAN": 7.53, "HSE06": 7.41, "DD-RSH-CAM": 8.92}, {"member": "C", "note": "It is (0/−2) in r²SCAN and HSE06.", "r²SCAN": 5.98, "HSE06": 5.88, "DD-RSH-CAM": 7.07}, {"member": "Na", "note": "It rests on a trapped carrier's orbital in r²SCAN.", "r²SCAN": 2.21, "HSE06": 1.1, "DD-RSH-CAM": 2.6}, {"member": "Mg", "note": "It is (0/−2) in r²SCAN and DD-RSH-CAM. It isn't settled in HSE06.", "r²SCAN": 9.21, "DD-RSH-CAM": 10.52}, {"member": "Si", "note": "It is (0/−2) in each method.", "r²SCAN": 7.92, "HSE06": 7.75, "DD-RSH-CAM": 9.22}, {"member": "P", "r²SCAN": 6.0, "HSE06": 5.82, "DD-RSH-CAM": 7.31}, {"member": "K", "note": "It rests on a trapped carrier's orbital in r²SCAN. In HSE06 a state came from a start with a further trapped hole, which r²SCAN wasn't given.", "r²SCAN": 2.67, "HSE06": 1.61, "DD-RSH-CAM": 3.15}, {"member": "Ca", "note": "It is (0/−2) in each method.", "r²SCAN": 9.05, "HSE06": 8.88, "DD-RSH-CAM": 10.38}, {"member": "Sc", "note": "It is (0/−2) in DD-RSH-CAM.", "r²SCAN": 8.53, "HSE06": 8.54, "DD-RSH-CAM": 10.1}, {"member": "Ti", "r²SCAN": 8.23, "HSE06": 8.24, "DD-RSH-CAM": 9.91}, {"member": "V", "r²SCAN": 7.54, "HSE06": 7.44, "DD-RSH-CAM": 9.26}, {"member": "Fe", "r²SCAN": 6.59, "HSE06": 6.7, "DD-RSH-CAM": 9.05}, {"member": "Co", "r²SCAN": 6.44, "HSE06": 6.56, "DD-RSH-CAM": 9.03}, {"member": "Ni", "r²SCAN": 5.73, "HSE06": 5.63, "DD-RSH-CAM": 8.22}, {"member": "Cu", "r²SCAN": 4.17, "HSE06": 4.17, "DD-RSH-CAM": 6.59}, {"member": "Zn", "note": "It is (0/−2) in r²SCAN and DD-RSH-CAM. It isn't settled in HSE06.", "r²SCAN": 8.66, "DD-RSH-CAM": 10.13}, {"member": "Ga", "note": "It is (+1/−1) in each method.", "r²SCAN": 7.08, "HSE06": 7.0, "DD-RSH-CAM": 8.59}, {"member": "Ge", "r²SCAN": 7.47, "HSE06": 7.35, "DD-RSH-CAM": 8.72}, {"member": "As", "r²SCAN": 6.12, "HSE06": 5.92, "DD-RSH-CAM": 7.26}, {"member": "Sr", "note": "It is (0/−2) in each method.", "r²SCAN": 9.05, "HSE06": 8.88, "DD-RSH-CAM": 10.37}, {"member": "Y", "r²SCAN": 8.42, "HSE06": 8.23, "DD-RSH-CAM": 9.69}, {"member": "Zr", "r²SCAN": 8.3, "HSE06": 8.13, "DD-RSH-CAM": 9.67}, {"member": "Nb", "r²SCAN": 7.55, "HSE06": 7.35, "DD-RSH-CAM": 9.09}, {"member": "Mo", "r²SCAN": 6.87, "HSE06": 6.81, "DD-RSH-CAM": 8.19}, {"member": "Ru", "r²SCAN": 5.71, "HSE06": 5.58, "DD-RSH-CAM": 6.81}, {"member": "Rh", "r²SCAN": 5.47, "HSE06": 5.28, "DD-RSH-CAM": 6.8}, {"member": "Ag", "r²SCAN": 3.15, "HSE06": 2.84, "DD-RSH-CAM": 4.05}, {"member": "Cd", "r²SCAN": 8.1, "HSE06": 8.07, "DD-RSH-CAM": 9.65}, {"member": "In", "r²SCAN": 6.8, "HSE06": 6.66, "DD-RSH-CAM": 8.18}, {"member": "Sb", "r²SCAN": 6.71, "HSE06": 6.46, "DD-RSH-CAM": 7.84}, {"member": "La", "note": "None is counted, though there may be one, in r²SCAN. It isn't settled in HSE06 and DD-RSH-CAM."}, {"member": "Ce", "r²SCAN": 8.49, "HSE06": 8.22, "DD-RSH-CAM": 9.66}, {"member": "Gd", "note": "Its 4f electrons are held in the core.", "r²SCAN": 8.38, "HSE06": 8.16, "DD-RSH-CAM": 9.61}, {"member": "Er", "note": "Its 4f electrons are held in the core.", "r²SCAN": 8.27, "HSE06": 8.12, "DD-RSH-CAM": 9.63}, {"member": "Hf", "r²SCAN": 7.95, "HSE06": 7.81, "DD-RSH-CAM": 9.28}, {"member": "Ta", "r²SCAN": 7.57, "HSE06": 7.4, "DD-RSH-CAM": 9.01}, {"member": "W", "r²SCAN": 7.14, "HSE06": 7.11, "DD-RSH-CAM": 8.61}, {"member": "Re", "r²SCAN": 6.58, "HSE06": 6.46, "DD-RSH-CAM": 7.95}, {"member": "Ir", "r²SCAN": 5.65, "HSE06": 5.56, "DD-RSH-CAM": 7.14}, {"member": "Pt", "r²SCAN": 4.77, "HSE06": 4.61, "DD-RSH-CAM": 5.98}, {"member": "Au", "r²SCAN": 3.61, "HSE06": 3.37, "DD-RSH-CAM": 4.64}, {"member": "Pb", "r²SCAN": 8.07, "HSE06": 7.89, "DD-RSH-CAM": 9.32}, {"member": "Bi", "r²SCAN": 7.0, "HSE06": 6.72, "DD-RSH-CAM": 8.13}], "agreement": {"margin": 0.05, "all methods": {"on_each_member's_sign": {"agree": 43, "disagree": 0}, "on_each_pair's_order": {"agree": 825, "disagree": 35, "too_close_to_tell": 43}}, "DD-RSH-CAM against r²SCAN": {"on_each_member's_sign": {"agree": 43, "disagree": 0}, "on_each_pair's_order": {"agree": 828, "disagree": 33, "too_close_to_tell": 42}, "mean_difference": 1.37, "mean_absolute_difference_as_percent_of_the_mean_size": 20.5, "mean_absolute_difference_in_changes_between_members_as_percent_of_their_mean_size": 22.1}, "HSE06 against r²SCAN": {"on_each_member's_sign": {"agree": 41, "disagree": 0}, "on_each_pair's_order": {"agree": 785, "disagree": 6, "too_close_to_tell": 29}, "mean_difference": -0.2, "mean_absolute_difference_as_percent_of_the_mean_size": 3.2, "mean_absolute_difference_in_changes_between_members_as_percent_of_their_mean_size": 10.9}}}, {"quantity": "formation energy from the elements at 0 K, with the Fermi level in mid-gap, in eV", "methods_and_checks": ["The guest comes from its element at 0 K, and any atom that it replaces returns to its own, so no compound limits their chemical potentials. The Fermi level is in the middle of HSE06's gap, and each method has its own lowest charge there. The elements have r²SCAN's structures and magnetic orders in each method, but for weak moments and moves worth under 0.05 eV, and any change that r²SCAN found in a larger supercell is added in each. Unless it's noted otherwise, the r²SCAN and rev-vdW-DF2 values are VASP's, shifted by our DFT code's difference from it on single points in r²SCAN. The HSE06 value comes from the same code and supercells as its levels, with no dispersion forces. The rev-vdW-DF2 value comes from single points in VASP on r²SCAN's structures and spins, at each charge within 0.5 eV of the lowest in r²SCAN. HSE06's and rev-vdW-DF2's formation energies haven't been checked against measurements."], "members": [{"member": "Li", "r²SCAN": 1.16, "HSE06": 1.05, "rev-vdW-DF2": 1.21}, {"member": "B", "note": "It was also given starting structures that our other runs suggested, which other members may have lacked.", "r²SCAN": 2.45, "HSE06": 2.41, "rev-vdW-DF2": 2.42}, {"member": "C", "r²SCAN": 9.91, "HSE06": 9.78, "rev-vdW-DF2": 9.72}, {"member": "Na", "r²SCAN": 3.85, "HSE06": 3.81, "rev-vdW-DF2": 4.05}, {"member": "Mg", "r²SCAN": 1.37, "rev-vdW-DF2": 1.56}, {"member": "Si", "r²SCAN": 4.28, "HSE06": 4.36, "rev-vdW-DF2": 4.64}, {"member": "P", "r²SCAN": 9.36, "HSE06": 9.17, "rev-vdW-DF2": 9.2}, {"member": "K", "note": "In HSE06 a state came from a start with a further trapped hole, which r²SCAN wasn't given.", "r²SCAN": 7.55, "HSE06": 7.5, "rev-vdW-DF2": 7.45}, {"member": "Ca", "r²SCAN": 3.39, "HSE06": 3.42, "rev-vdW-DF2": 3.37}, {"member": "Sc", "note": "HSE06's value rests on elemental Sc, and a hybrid is poorly suited to a metal with partly filled d bands.", "r²SCAN": 2.02, "HSE06": 1.94, "rev-vdW-DF2": 2.24}, {"member": "Ti", "note": "HSE06's value rests on elemental Ti, and a hybrid is poorly suited to a metal with partly filled d bands. The shift of VASP's values is 0.21 eV downwards.", "r²SCAN": 3.53, "HSE06": 3.15, "rev-vdW-DF2": 3.96}, {"member": "V", "note": "HSE06's value rests on elemental V, and a hybrid is poorly suited to a metal with partly filled d bands. The shift of VASP's values is 0.20 eV downwards.", "r²SCAN": 4.14, "HSE06": 3.39, "rev-vdW-DF2": 4.92}, {"member": "Fe", "note": "HSE06's value rests on elemental Fe, and a hybrid is poorly suited to a magnetic metal.", "r²SCAN": 5.2, "HSE06": 4.21, "rev-vdW-DF2": 5.82}, {"member": "Co", "note": "HSE06's value rests on elemental Co, and a hybrid is poorly suited to a magnetic metal.", "r²SCAN": 4.92, "HSE06": 3.8, "rev-vdW-DF2": 5.82}, {"member": "Ni", "note": "HSE06's value rests on elemental Ni, and a hybrid is poorly suited to a magnetic metal.", "r²SCAN": 5.4, "HSE06": 4.53, "rev-vdW-DF2": 6.27}, {"member": "Cu", "r²SCAN": 5.73, "HSE06": 5.33, "rev-vdW-DF2": 5.73}, {"member": "Zn", "r²SCAN": 3.77, "rev-vdW-DF2": 4.0}, {"member": "Ga", "r²SCAN": 4.41, "HSE06": 4.43, "rev-vdW-DF2": 4.66}, {"member": "Ge", "note": "The charge in mid-gap is +2 in r²SCAN, +2 in HSE06, 0 in rev-vdW-DF2.", "r²SCAN": 8.04, "HSE06": 8.05, "rev-vdW-DF2": 7.99}, {"member": "As", "r²SCAN": 10.19, "HSE06": 10.15, "rev-vdW-DF2": 9.66}, {"member": "Sr", "r²SCAN": 5.66, "HSE06": 5.6, "rev-vdW-DF2": 5.66}, {"member": "Y", "note": "HSE06's value rests on elemental Y, and a hybrid is poorly suited to a metal with partly filled d bands.", "r²SCAN": 3.73, "HSE06": 3.66, "rev-vdW-DF2": 3.95}, {"member": "Zr", "note": "HSE06's value rests on elemental Zr, and a hybrid is poorly suited to a metal with partly filled d bands.", "r²SCAN": 5.28, "HSE06": 5.33, "rev-vdW-DF2": 5.66}, {"member": "Nb", "note": "HSE06's value rests on elemental Nb, and a hybrid is poorly suited to a metal with partly filled d bands.", "r²SCAN": 7.08, "HSE06": 6.85, "rev-vdW-DF2": 7.62}, {"member": "Mo", "note": "HSE06's value rests on elemental Mo, and a hybrid is poorly suited to a metal with partly filled d bands.", "r²SCAN": 9.12, "HSE06": 8.8, "rev-vdW-DF2": 9.41}, {"member": "Ru", "note": "HSE06's value rests on elemental Ru, and a hybrid is poorly suited to a metal with partly filled d bands.", "r²SCAN": 9.61, "HSE06": 8.85, "rev-vdW-DF2": 9.97}, {"member": "Rh", "note": "HSE06's value rests on elemental Rh, and a hybrid is poorly suited to a metal with partly filled d bands.", "r²SCAN": 9.07, "HSE06": 8.4, "rev-vdW-DF2": 9.61}, {"member": "Ag", "r²SCAN": 8.03, "HSE06": 7.82, "rev-vdW-DF2": 8.01}, {"member": "Cd", "note": "The shift of VASP's values is 0.25 eV downwards.", "r²SCAN": 6.63, "HSE06": 6.66, "rev-vdW-DF2": 6.8}, {"member": "In", "r²SCAN": 7.18, "HSE06": 7.32, "rev-vdW-DF2": 7.53}, {"member": "Sb", "r²SCAN": 11.19, "HSE06": 11.21, "rev-vdW-DF2": 10.85}, {"member": "La", "note": "HSE06's value rests on elemental La, and a hybrid is poorly suited to a metal with partly filled d bands.", "r²SCAN": 5.94, "HSE06": 5.85, "rev-vdW-DF2": 6.12}, {"member": "Ce", "note": "HSE06's value rests on elemental Ce, and a hybrid is poorly suited to a metal with partly filled d bands.", "r²SCAN": 5.65, "HSE06": 4.78, "rev-vdW-DF2": 6.23}, {"member": "Gd", "note": "The shift of VASP's values is 0.24 eV upwards. The 4f electrons of Gd are held in the core, in the metal too, which may move all these values alike by some tenths of an eV. Its 4f electrons are held in the core.", "r²SCAN": 4.4, "HSE06": 4.46, "rev-vdW-DF2": 4.73}, {"member": "Er", "note": "The shift of VASP's values is 0.37 eV upwards. The 4f electrons of Er are held in the core, in the metal too, which may move all these values alike by some tenths of an eV. Its 4f electrons are held in the core.", "r²SCAN": 3.63, "HSE06": 3.77, "rev-vdW-DF2": 4.03}, {"member": "Hf", "note": "HSE06's value rests on elemental Hf, and a hybrid is poorly suited to a metal with partly filled d bands. The shift of VASP's values is 0.21 eV upwards.", "r²SCAN": 5.02, "HSE06": 5.19, "rev-vdW-DF2": 5.5}, {"member": "Ta", "note": "HSE06's value rests on elemental Ta, and a hybrid is poorly suited to a metal with partly filled d bands.", "r²SCAN": 7.96, "HSE06": 7.85, "rev-vdW-DF2": 8.43}, {"member": "W", "note": "HSE06's value rests on elemental W, and a hybrid is poorly suited to a metal with partly filled d bands.", "r²SCAN": 10.49, "HSE06": 10.35, "rev-vdW-DF2": 10.72}, {"member": "Re", "note": "HSE06's value rests on elemental Re, and a hybrid is poorly suited to a metal with partly filled d bands. The shift of VASP's values is 0.25 eV downwards.", "r²SCAN": 11.21, "HSE06": 10.9, "rev-vdW-DF2": 11.44}, {"member": "Ir", "note": "HSE06's value rests on elemental Ir, and a hybrid is poorly suited to a metal with partly filled d bands.", "r²SCAN": 11.33, "HSE06": 10.86, "rev-vdW-DF2": 11.71}, {"member": "Pt", "note": "HSE06's value rests on elemental Pt, and a hybrid is poorly suited to a metal with partly filled d bands.", "r²SCAN": 11.09, "HSE06": 10.5, "rev-vdW-DF2": 11.07}, {"member": "Au", "r²SCAN": 9.93, "HSE06": 9.64, "rev-vdW-DF2": 9.8}, {"member": "Pb", "r²SCAN": 10.36, "HSE06": 10.43, "rev-vdW-DF2": 10.23}, {"member": "Bi", "r²SCAN": 11.39, "HSE06": 11.47, "rev-vdW-DF2": 11.21}], "agreement": {"margin": 0.1, "all methods": {"on_each_member's_sign": {"agree": 44, "disagree": 0}, "on_each_pair's_order": {"agree": 866, "disagree": 44, "too_close_to_tell": 36}}, "rev-vdW-DF2 against r²SCAN": {"on_each_member's_sign": {"agree": 44, "disagree": 0}, "on_each_pair's_order": {"agree": 892, "disagree": 18, "too_close_to_tell": 36}, "mean_difference": 0.212, "mean_absolute_difference_as_percent_of_the_mean_size": 4.5, "mean_absolute_difference_in_changes_between_members_as_percent_of_their_mean_size": 10.1}, "HSE06 against r²SCAN": {"on_each_member's_sign": {"agree": 42, "disagree": 0}, "on_each_pair's_order": {"agree": 814, "disagree": 17, "too_close_to_tell": 30}, "mean_difference": -0.226, "mean_absolute_difference_as_percent_of_the_mean_size": 3.9, "mean_absolute_difference_in_changes_between_members_as_percent_of_their_mean_size": 10.7}}}, {"quantity": "its charge with the Fermi level in mid-gap", "methods_and_checks": ["Each member is one guest atom in a supercell at one k-point, corrected for the cell's size, and usually by a larger cell in r²SCAN, which in narrow gaps has four. With VASP its structures were searched for in PBEsol and relaxed in r²SCAN, with rVV10 where that is named. The hybrids HSE06 and DD-RSH-CAM, in our DFT code, start mainly from those and from each other's, and r²SCAN's levels are set against HSE06's band edges, so the three aren't independent. Spin–orbit coupling is left out. Where an element has several sites, members may be on different ones. A value that isn't settled is left out, and the members' own records have further doubts. On 104 measured levels r²SCAN was 14% of the gap off on average, which passed our mark. It missed on 3d metals on a site and in Ge. On 105 measured levels HSE06 was 13% of the gap off on average, which passed our mark. It missed on 3d metals on a site, on interstitials and in Ge. On 98 measured levels DD-RSH-CAM was 16% of the gap off on average, which passed our mark. It missed on 3d metals on a site, on interstitials, in Ge, on single acceptors, on interstitial hydrogen and on 3d metals. The tests of the method as it's run here weren't blind: the calculation, and our rules for which values count, were refined after results on those cases had been seen, though nothing was fitted to them. In earlier blind tests against measurement, all three passed our mark on hydrogen and missed it on single donors, and r²SCAN passed it on 3d metals and missed it on single acceptors. In the tallies, a charge of 0 or two equal charges count as too close to tell."], "members": [{"member": "Li", "r²SCAN": -1.0, "HSE06": -1.0, "DD-RSH-CAM": -1.0}, {"member": "B", "note": "It was also given starting structures that our other runs suggested, which other members may have lacked.", "r²SCAN": 1.0, "HSE06": 1.0, "DD-RSH-CAM": 1.0}, {"member": "C", "r²SCAN": 2.0, "HSE06": 2.0, "DD-RSH-CAM": 2.0}, {"member": "Na", "r²SCAN": -1.0, "HSE06": -1.0, "DD-RSH-CAM": -1.0}, {"member": "Mg", "r²SCAN": 0.0, "DD-RSH-CAM": 0.0}, {"member": "Si", "r²SCAN": 2.0, "HSE06": 2.0, "DD-RSH-CAM": 2.0}, {"member": "P", "r²SCAN": 1.0, "HSE06": 1.0, "DD-RSH-CAM": 3.0}, {"member": "K", "note": "In HSE06 a state came from a start with a further trapped hole, which r²SCAN wasn't given.", "r²SCAN": -1.0, "HSE06": -1.0, "DD-RSH-CAM": -1.0}, {"member": "Ca", "r²SCAN": 0.0, "HSE06": 0.0, "DD-RSH-CAM": 0.0}, {"member": "Sc", "r²SCAN": 1.0, "HSE06": 1.0, "DD-RSH-CAM": 1.0}, {"member": "Ti", "r²SCAN": 1.0, "HSE06": 1.0, "DD-RSH-CAM": 1.0}, {"member": "V", "r²SCAN": 1.0, "HSE06": 1.0, "DD-RSH-CAM": 1.0}, {"member": "Fe", "r²SCAN": 0.0, "HSE06": 0.0, "DD-RSH-CAM": 0.0}, {"member": "Co", "r²SCAN": 0.0, "HSE06": 0.0, "DD-RSH-CAM": 0.0}, {"member": "Ni", "r²SCAN": 0.0, "HSE06": 0.0, "DD-RSH-CAM": 0.0}, {"member": "Cu", "r²SCAN": -1.0, "HSE06": -1.0, "DD-RSH-CAM": 0.0}, {"member": "Zn", "r²SCAN": 0.0, "DD-RSH-CAM": 0.0}, {"member": "Ga", "r²SCAN": 1.0, "HSE06": 1.0, "DD-RSH-CAM": 1.0}, {"member": "Ge", "r²SCAN": 2.0, "HSE06": 2.0, "DD-RSH-CAM": 2.0}, {"member": "As", "r²SCAN": 1.0, "HSE06": 1.0, "DD-RSH-CAM": 1.0}, {"member": "Sr", "r²SCAN": 0.0, "HSE06": 0.0, "DD-RSH-CAM": 0.0}, {"member": "Y", "r²SCAN": 1.0, "HSE06": 1.0, "DD-RSH-CAM": 1.0}, {"member": "Zr", "r²SCAN": 2.0, "HSE06": 2.0, "DD-RSH-CAM": 2.0}, {"member": "Nb", "r²SCAN": 1.0, "HSE06": 1.0, "DD-RSH-CAM": 1.0}, {"member": "Mo", "r²SCAN": 1.0, "HSE06": 1.0, "DD-RSH-CAM": 1.0}, {"member": "Ru", "r²SCAN": 0.0, "HSE06": 0.0, "DD-RSH-CAM": 0.0}, {"member": "Rh", "r²SCAN": 0.0, "HSE06": 0.0, "DD-RSH-CAM": 0.0}, {"member": "Ag", "r²SCAN": -1.0, "HSE06": -1.0, "DD-RSH-CAM": -1.0}, {"member": "Cd", "r²SCAN": 0.0, "HSE06": 0.0, "DD-RSH-CAM": 0.0}, {"member": "In", "r²SCAN": 1.0, "HSE06": 1.0, "DD-RSH-CAM": 1.0}, {"member": "Sb", "r²SCAN": 1.0, "HSE06": 1.0, "DD-RSH-CAM": 1.0}, {"member": "La", "r²SCAN": 1.0, "HSE06": 1.0, "DD-RSH-CAM": 1.0}, {"member": "Ce", "r²SCAN": 1.0, "HSE06": 1.0, "DD-RSH-CAM": 1.0}, {"member": "Gd", "note": "Its 4f electrons are held in the core.", "r²SCAN": 1.0, "HSE06": 1.0, "DD-RSH-CAM": 1.0}, {"member": "Er", "note": "Its 4f electrons are held in the core.", "r²SCAN": 1.0, "HSE06": 1.0, "DD-RSH-CAM": 1.0}, {"member": "Hf", "r²SCAN": 2.0, "HSE06": 2.0, "DD-RSH-CAM": 2.0}, {"member": "Ta", "r²SCAN": 1.0, "HSE06": 1.0, "DD-RSH-CAM": 1.0}, {"member": "W", "r²SCAN": 1.0, "HSE06": 1.0, "DD-RSH-CAM": 2.0}, {"member": "Re", "r²SCAN": 1.0, "HSE06": 1.0, "DD-RSH-CAM": 1.0}, {"member": "Ir", "r²SCAN": 0.0, "HSE06": 0.0, "DD-RSH-CAM": 0.0}, {"member": "Pt", "r²SCAN": -1.0, "HSE06": -1.0, "DD-RSH-CAM": 0.0}, {"member": "Au", "r²SCAN": -1.0, "HSE06": -1.0, "DD-RSH-CAM": -1.0}, {"member": "Pb", "r²SCAN": 0.0, "HSE06": 0.0, "DD-RSH-CAM": 0.0}, {"member": "Bi", "r²SCAN": 1.0, "HSE06": 1.0, "DD-RSH-CAM": 1.0}], "agreement": {"all methods": {"on_each_member's_sign": {"agree": 30, "disagree": 0, "too_close_to_tell": 14}, "on_each_pair's_order": {"agree": 625, "disagree": 5, "too_close_to_tell": 316}}, "DD-RSH-CAM against r²SCAN": {"on_each_member's_sign": {"agree": 30, "disagree": 0, "too_close_to_tell": 14}, "on_each_pair's_order": {"agree": 625, "disagree": 5, "too_close_to_tell": 316}, "mean_difference": 0.114, "mean_absolute_difference_as_percent_of_the_mean_size": 13.5, "mean_absolute_difference_in_changes_between_members_as_percent_of_their_mean_size": 21.9}, "HSE06 against r²SCAN": {"on_each_member's_sign": {"agree": 32, "disagree": 0, "too_close_to_tell": 10}, "on_each_pair's_order": {"agree": 595, "disagree": 0, "too_close_to_tell": 266}, "mean_difference": 0.0, "mean_absolute_difference_as_percent_of_the_mean_size": 0.0, "mean_absolute_difference_in_changes_between_members_as_percent_of_their_mean_size": 0.0}}}, {"quantity": "the distance from the guest to its nearest atom at that charge, in Å", "methods_and_checks": ["It is VASP's, in the first supercell, after a search in PBEsol, and wasn't checked against measurement. Each functional relaxes from the last one's structure, and stops once it's predicted to gain under 8 meV more (16 in r²SCAN, after its first step), so distances may be a few hundredths of an Å off its own minimum, or still the last one's."], "members": [{"member": "Li", "r²SCAN": 1.81}, {"member": "B", "note": "It was also given starting structures that our other runs suggested, which other members may have lacked.", "r²SCAN": 1.51}, {"member": "C", "r²SCAN": 1.42}, {"member": "Na", "r²SCAN": 1.97}, {"member": "Mg", "r²SCAN": 1.86}, {"member": "Si", "r²SCAN": 1.63}, {"member": "P", "r²SCAN": 1.65}, {"member": "K", "note": "In HSE06 a state came from a start with a further trapped hole, which r²SCAN wasn't given.", "r²SCAN": 2.16}, {"member": "Ca", "r²SCAN": 2.05}, {"member": "Sc", "r²SCAN": 1.92}, {"member": "Ti", "r²SCAN": 1.84}, {"member": "V", "r²SCAN": 1.84}, {"member": "Fe", "r²SCAN": 1.89}, {"member": "Co", "r²SCAN": 1.89}, {"member": "Ni", "r²SCAN": 1.87}, {"member": "Cu", "r²SCAN": 1.92}, {"member": "Zn", "r²SCAN": 1.88}, {"member": "Ga", "r²SCAN": 1.81}, {"member": "Ge", "r²SCAN": 1.76}, {"member": "As", "r²SCAN": 1.92}, {"member": "Sr", "r²SCAN": 2.14}, {"member": "Y", "r²SCAN": 2.03}, {"member": "Zr", "r²SCAN": 1.93}, {"member": "Nb", "r²SCAN": 1.95}, {"member": "Mo", "r²SCAN": 1.88}, {"member": "Ru", "r²SCAN": 2.0}, {"member": "Rh", "r²SCAN": 2.01}, {"member": "Ag", "r²SCAN": 2.07}, {"member": "Cd", "r²SCAN": 2.03}, {"member": "In", "r²SCAN": 1.97}, {"member": "Sb", "r²SCAN": 2.04}, {"member": "La", "r²SCAN": 2.13}, {"member": "Ce", "r²SCAN": 2.12}, {"member": "Gd", "note": "Its 4f electrons are held in the core.", "r²SCAN": 2.06}, {"member": "Er", "note": "Its 4f electrons are held in the core.", "r²SCAN": 2.01}, {"member": "Hf", "r²SCAN": 1.9}, {"member": "Ta", "r²SCAN": 1.96}, {"member": "W", "r²SCAN": 1.88}, {"member": "Re", "r²SCAN": 1.92}, {"member": "Ir", "r²SCAN": 2.03}, {"member": "Pt", "r²SCAN": 2.08}, {"member": "Au", "r²SCAN": 2.07}, {"member": "Pb", "r²SCAN": 2.17}, {"member": "Bi", "r²SCAN": 2.11}]}]}